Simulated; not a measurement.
{"formula": "Tl2PbCu(NO2)6", "space_group": "Fmmm", "property": "effective masses", "method": {"name": "r²SCAN without spin–orbit coupling or phonons, as the bare bands' conductivity masses, averaged over each edge's carriers at 300 K", "program": "The DFT code and BoltzTraP2 26.3.1", "known_error": "We have no test on magnets, whose masses depend strongly on the functional."}, "notes": ["A carrier's mass is the harmonic mean over directions.", "The distance to the next band is the least at one k-point, among the states within 0.1 eV of the edge.", "A density-of-states mass is that of one band with both spins which would hold as many carriers.", "Spin–orbit coupling on its heavy atoms can change the masses markedly.", "The moments are held in their order, which a real crystal may have lost at 300 K. Another order, even of nearly the same energy, can halve or double a heavy mass.", "Values are capped at 50 mₑ. A heavier mass is only rough, and the interpolation's noise can make it far too light.", "Coordinates of k are in the reciprocal axes of the conventional cell.", "The remaining notes are on the crystal's structure and ground state.", "r²SCAN can choose the wrong magnetic order, or give one to a crystal that really has none."], "caution": "Some of these results are doubtful; see the notes after them.", "structure": {"cell": {"a": 10.504, "b": 10.538, "c": 11.065}, "sites": [["Tl", "8f", 0.25, 0.25, 0.25], ["Pb", "4a", 0, 0, 0], ["Cu", "4b", 0, 0, 0.5], ["N", "8g", 0.3063, 0, 0], ["N", "8h", 0, 0.3061, 0], ["N", "8i", 0, 0, 0.2898], ["O", "16m", 0, 0.1009, 0.2302], ["O", "16n", 0.2457, 0, 0.0964], ["O", "16o", 0.1015, 0.2457, 0]], "relaxed_in": "r²SCAN", "starting_structure": "a measured one from the Crystallography Open Database"}, "values": {"electron_mass_mₑ": 1.4, "electron_masses_by_direction_mₑ": {"along a": 0.84, "along b": 1.1, "along c": "over 50"}, "electron_density_of_states_mass_mₑ": 3.5, "effective_density_of_conduction_states_at_300_K_per_cm3": 1.7e+20, "conduction_bottom_at": "zone-boundary point k = (0.5, 0.5, 0.5)", "distance_to_the_next_conduction_band_of_its_spin_eV": 0.94, "distance_to_the_conduction_bottom_of_the_other_spin_eV": 0.81, "hole_mass_mₑ": 1.4, "hole_masses_by_direction_mₑ": {"along c": 0.58, "along b": 4.3, "along a": 8.6}, "hole_density_of_states_mass_mₑ": 1.7, "effective_density_of_valence_states_at_300_K_per_cm3": 5.3e+19, "valence_top_at": "zone-boundary point k = (0, 0, 1)", "distance_to_the_next_valence_band_of_its_spin_eV": 1.21, "distance_to_the_valence_top_of_the_other_spin_eV": 0.2}, "ground_state": {"method": "r²SCAN", "program": "dft", "energy_above_hull_meV_per_atom": 130, "magnetic_order": "ferromagnetic", "kind_of_order_is_decided_in_this_method": false}, "notes_on_the_results": {"notes": ["Electrons, whose edge lies at the zone-boundary point k = (0.5, 0.5, 0.5): 0.84 mₑ along a, 1.09 along b and 11000 along c, with a harmonic mean of 1.43. Their density-of-states mass, that of one band with both spins which would hold as many carriers as all their valleys do, is 3.52 mₑ. At the edge's own wavevector, the next band of its spin lies 1.11 eV higher. Among the states within 0.1 eV of the edge, that vertical distance falls to about 0.94 eV. The other spin's edge lies about 0.81 eV higher.", "The gap of these bands, 0.43 eV, is well under HSE06's, 2.19, but HSE06 can overstate the gaps of such compounds, so either may be the nearer.", "The remaining notes are on the crystal's structure and ground state.", "The crystal's relaxation began in space group Fm-3 with 22 atoms in the primitive cell, and didn't keep that symmetry.", "The magnetic order is undecided, since the lowest states are too close to rank with confidence. The spins lie 7.4 Å or more apart and hardly couple, so they would be paramagnetic at all but the lowest temperatures.", "Without a U, the gap in r²SCAN of a compound with moments on an open d shell can be several times too narrow."]}, "run_times": {"this_property": ["r²SCAN single point with band energies, 6 runs (22 atoms, 5×5×5 k-mesh, spin-polarised): from 13 s (bands at 1 k-point) to 44 s (bands at 320 k-points) on 16 vCPUs (AMD EPYC), summing to 3.1 min.", "BoltzTraP2, band interpolation and Boltzmann transport (22 atoms, 4 bands, 532 irreducible k-points): 5 s on 4 vCPUs (Intel Xeon).", "Together these used 50 vCPU-minutes."]}}